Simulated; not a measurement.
{"formula": "CoTeSe", "space_group": "P3m1", "property": "plasma frequency and Fermi velocity", "method": {"name": "r²SCAN+rVV10", "program": "The DFT code and BoltzTraP2 26.3.1", "known_error": "In our tests on 28 metals, its plasma frequencies missed the measured ones by 13% in the median and were mostly too high, most of all in the magnets Fe and FeSn, at 1.7 and 2.6 times the measured."}, "notes": ["BoltzTraP2 interpolated the bands from 348 irreducible k-points. The sums over the Fermi surface are at 300 K, without spin–orbit coupling. The plasma frequency is Drude's, unscreened. All electrons are taken to have one mean free path λ, which isn't calculated. Correlations that make electrons heavier are left out."], "structure": {"cell": {"a": 3.596, "c": 5.375}, "sites": [["Co", "1a", 0, 0, 0], ["Te", "1b", "1/3", "2/3", 0.2674], ["Se", "1c", "2/3", "1/3", 0.7865]], "relaxed_in": "r²SCAN+rVV10", "starting_structure": "a calculated one from the Materials Project"}, "values": {"plasma_frequency_eV": 4.45, "rms_fermi_velocity_1e5_m_per_s": 5.66, "resistivity_times_mean_free_path_1e-16_ohm_m2": 14.4, "lowest_plasma_frequency_eV": 3.18, "highest_plasma_frequency_eV": 4.97, "resistivity_times_mean_free_path_along_best_axis_1e-16_ohm_m2": 11.5, "resistivity_times_mean_free_path_along_worst_axis_1e-16_ohm_m2": 28.8}, "ground_state": {"method": "r²SCAN+rVV10", "program": "dft", "energy_above_hull_meV_per_atom": 54, "magnetic_order": "none"}, "notes_on_the_results": {"notes": ["The plasma frequency is 4.97 eV in the ab plane and 3.18 along c, with a root mean square of 4.45. On their own k-mesh, these sums have 0.48 states per eV and atom at the Fermi level.", "The resistivity times λ is 11.5 × 10⁻¹⁶ Ω m² in the ab plane and 28.8 along c, with a harmonic mean of 14.4."]}, "run_times": {"this_property": ["r²SCAN+rVV10 single point with band energies, 3 runs (3 atoms, 972 k-points): from 15 s (bands at 161 k-points) to 22 s (bands at 348 k-points) on 4 vCPUs, summing to 57 s.", "BoltzTraP2, band interpolation and Boltzmann transport, 2 runs (3 atoms, 3 bands): 5 s (161 irreducible k-points) and 5 s (348 irreducible k-points) on 4 vCPUs (Intel Xeon).", "Together these used 4.5 vCPU-minutes."]}}